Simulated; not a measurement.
{"formula": "KPb2Cl5", "space_group": "Pbam", "property": "relaxed structure and ground state", "method": {"name": "RPBE", "program": "dft", "in_general": "The crystal is relaxed with density functional theory in a plane-wave PAW code, using RPBE, a GGA functional, with spin. DFT starts from a learned potential's guess (PET-MAD or PET-OMat) where that lies near the starting structure, and from the starting structure too where the guess goes far. A few collinear magnetic orders are tried wherever a moment survives, and the relaxation keeps the starting symmetry unless such an order lowers it. All this is at 0 K, for perfectly ordered crystals, without zero-point energy, spin–orbit coupling, a Hubbard U or long-range dispersion forces.", "caveats": ["Spin–orbit coupling, which is left out, may narrow this gap. In our tests on 186 insulators with lead, pooled over methods from PBE and r²SCAN to hybrids and G₀W₀, it took 0.3 eV off the gap in the median, and up to 1.4."]}, "values": {"volume_Å3_per_atom": 36.85, "density_g_per_cm3": 3.55, "formation_energy_eV_per_atom": -1.389, "band_gap_eV": 3.63, "least_direct_gap_eV": 3.63, "magnetic_order": "none"}, "structure": {"cell": {"a": 10.279, "b": 12.828, "c": 8.943}, "sites": [["K", "4g", 0.1159, 0.3282, 0], ["Pb", "4e", 0, 0, 0.2371], ["Pb", "4h", 0.0796, 0.6592, 0.5], ["Cl", "4f", 0, 0.5, 0.2831], ["Cl", "4g", 0.1696, 0.0607, 0], ["Cl", "4h", 0.163, 0.1, 0.5], ["Cl", "8i", 0.1225, 0.7941, 0.2343]], "relaxed_in": "RPBE", "starting_structure": "a measured one from the Crystallography Open Database", "before_relaxation": {"space_group": "P2_1/c", "cell": {"a": 8.864, "b": 7.932, "c": 12.491, "beta": 90.15}, "sites": [["K", "4e", 0.0151, 0.0429, 0.3295], ["Pb", "4e", 0.2449, 0.5647, 0.4937], ["Pb", "4e", 0.4946, 0.0137, 0.3264], ["Cl", "4e", 0.0413, 0.1918, 0.0715], ["Cl", "4e", 0.2175, 0.6941, 0.7195], ["Cl", "4e", 0.2555, 0.1471, 0.811], ["Cl", "4e", 0.2728, 0.5306, 0.9873], ["Cl", "4e", 0.466, 0.1545, 0.1011]]}}, "measured": ["The calculation began from the structure of COD 9015965 (Schlüter et al., Neues Jahrbuch für Mineralogie - Abhandlungen Journal of Mineralogy and Geochemistry, 2005, doi:10.1127/0077-7757/2005/0033)."], "notes_on_the_results": {"notes": ["Relaxed KPb₂Cl₅: space group Pbam, 32 atoms in the primitive cell, 36.85 Å³ per atom, 3.55 g/cm³", "The crystal began in space group P2_1/c with 32 atoms in the primitive cell, and ended within 0.03 Å of this higher symmetry.", "Neighbours: K has 8 Cl at 3.44 to 3.71 Å. Pb1 has 6 Cl (2 at 2.85, 2 at 2.93 and 2 at 3.16 Å) [PbCl₆ octahedron, uneven bonds, angles 82 to 98°]. Pb2 has 5 Cl (1 at 2.75, 2 at 2.93 and 2 at 2.97 Å) [PbCl₅ square pyramid]. Cl1, Cl2 and Cl4 have 2 Pb at 2.85 to 2.97 Å (96 to 117° apart) and 2 K at 3.44 to 3.71 Å. Cl3 has 3 Pb (1 at 2.75 and 2 at 3.16 Å).", "DFT ends in this structure both from the starting structure and from a learned potential's guess.", "Formation energy: −1.389 eV per atom, from bcc K (space group Im-3m), fcc Pb (space group Fm-3m) and Cl₂ molecules.", "Magnetism: no moments survive from a start with parallel spins.", "Band gap (RPBE): 3.63 eV, direct, at the zone-boundary point k = (0, 0, 0.5). The valence bands are as high at a point near k = (0.22, 0.03, 0.5), to within 0.01 eV. Spin–orbit coupling, which is left out, may narrow this gap. In our tests on 186 insulators with lead, pooled over methods from PBE and r²SCAN to hybrids and G₀W₀, it took 0.3 eV off the gap in the median, and up to 1.4. Here k is in the reciprocal axes of the conventional cell."]}, "run_times": {"this_calculation": ["The learned potential PET-MAD, first guess at the structure, which DFT may not use (32 atoms): 14 s on 4 vCPUs (AMD EPYC).", "RPBE single point, 2 runs (32 atoms, 12 k-points, spin-polarised): 72 to 76 s each on 4 vCPUs (Intel Xeon).", "RPBE relaxation, 5 runs (32 atoms): from 13 s (8 k-points, 2 steps) to 3.5 min (12 k-points, 24 steps) on 16 vCPUs, summing to 7.9 min.", "RPBE single point with band energies, 3 runs (32 atoms, 8 k-points): from 12 s (bands at 15 k-points) to 31 s (bands at 57 k-points) on 16 vCPUs (AMD EPYC), summing to 70 s.", "Together these used 2.6 vCPU-hours."]}}